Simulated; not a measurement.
{"series": "Sn on Ge in SiGe", "what_changes": "the dopant's concentration, and with it the shape of its ordered array", "about": "These values are gathered from the members' own records, and the series may have further members that aren't given here. A pair of members is compared in the methods that have both. The methods disagree on it if two put it in opposite orders, each by more than any stated margin, and it's otherwise too close to tell if one is within that margin. Signs are counted likewise. A percentage is null where the mean size is within the margin. Agreement between methods doesn't show that they're right.", "quantities": [{"quantity": "free electrons for each dopant, with holes negative", "methods_and_checks": ["Plane-wave PAW calculations in VASP 6.6.1 (our patched build) of ordered supercells with the undoped lattice, on r²SCAN's structures (with rVV10 in a layered host), with no spin–orbit coupling. Our own script unfolds their bands onto the host's."], "members": [{"member": "0.926% of the Ge sites (2.2×10²⁰ cm⁻³)", "r²SCAN": 0.0, "TASK": 0.0, "LAK": 0.0}, {"member": "1.56% of the Ge sites (3.7×10²⁰ cm⁻³)", "HSE06": 0.0, "r²SCAN": 0.0, "TASK": 0.0, "LAK": 0.0}, {"member": "3.12% of the Ge sites (7.3×10²⁰ cm⁻³)", "HSE06": 0.0, "r²SCAN": 0.0, "TASK": 0.0, "LAK": 0.0}, {"member": "3.7% of the Ge sites (8.7×10²⁰ cm⁻³)", "HSE06": 0.0, "r²SCAN": 0.0, "TASK": 0.0, "LAK": 0.0}, {"member": "6.25% of the Ge sites (1.5×10²¹ cm⁻³)", "HSE06": 0.0, "r²SCAN": 0.0, "TASK": 0.0, "LAK": 0.0}], "agreement": {"margin": 0.15, "all methods": {"on_each_member's_sign": {"agree": 0, "disagree": 0, "too_close_to_tell": 5}, "on_each_pair's_order": {"agree": 0, "disagree": 0, "too_close_to_tell": 10}}, "TASK against r²SCAN": {"on_each_member's_sign": {"agree": 0, "disagree": 0, "too_close_to_tell": 5}, "on_each_pair's_order": {"agree": 0, "disagree": 0, "too_close_to_tell": 10}, "mean_difference": 0.0, "mean_absolute_difference_as_percent_of_the_mean_size": null, "mean_absolute_difference_in_changes_between_members_as_percent_of_their_mean_size": null}, "LAK against r²SCAN": {"on_each_member's_sign": {"agree": 0, "disagree": 0, "too_close_to_tell": 5}, "on_each_pair's_order": {"agree": 0, "disagree": 0, "too_close_to_tell": 10}, "mean_difference": 0.0, "mean_absolute_difference_as_percent_of_the_mean_size": null, "mean_absolute_difference_in_changes_between_members_as_percent_of_their_mean_size": null}, "HSE06 against r²SCAN": {"on_each_member's_sign": {"agree": 0, "disagree": 0, "too_close_to_tell": 4}, "on_each_pair's_order": {"agree": 0, "disagree": 0, "too_close_to_tell": 6}, "mean_difference": 0.0, "mean_absolute_difference_as_percent_of_the_mean_size": null, "mean_absolute_difference_in_changes_between_members_as_percent_of_their_mean_size": null}}}, {"quantity": "the gap between the cell's own filled and empty bands, at the undoped lattice, in eV", "methods_and_checks": ["Plane-wave PAW calculations in VASP 6.6.1 (our patched build) of ordered supercells with the undoped lattice, on r²SCAN's structures (with rVV10 in a layered host), with no spin–orbit coupling. Our own script unfolds their bands onto the host's. It's over the k-points that were run, and counts the dopant's own bands. It's negative where they overlap, and isn't given where the carriers are clearly free or a band is partly filled."], "members": [{"member": "0.926% of the Ge sites (2.2×10²⁰ cm⁻³)", "r²SCAN": 0.763, "TASK": 1.093, "LAK": 1.102}, {"member": "1.56% of the Ge sites (3.7×10²⁰ cm⁻³)", "HSE06": 1.08, "r²SCAN": 0.762, "TASK": 1.09, "LAK": 1.098}, {"member": "3.12% of the Ge sites (7.3×10²⁰ cm⁻³)", "HSE06": 1.067, "r²SCAN": 0.75, "TASK": 1.077, "LAK": 1.087}, {"member": "3.7% of the Ge sites (8.7×10²⁰ cm⁻³)", "HSE06": 1.067, "r²SCAN": 0.74, "TASK": 1.066, "LAK": 1.075}, {"member": "6.25% of the Ge sites (1.5×10²¹ cm⁻³)", "HSE06": 1.049, "r²SCAN": 0.733, "TASK": 1.049, "LAK": 1.068}], "agreement": {"margin": 0.01, "all methods": {"on_each_member's_sign": {"agree": 5, "disagree": 0}, "on_each_pair's_order": {"agree": 7, "disagree": 0, "too_close_to_tell": 3}}, "TASK against r²SCAN": {"on_each_member's_sign": {"agree": 5, "disagree": 0}, "on_each_pair's_order": {"agree": 7, "disagree": 0, "too_close_to_tell": 3}, "mean_difference": 0.325, "mean_absolute_difference_as_percent_of_the_mean_size": 43.4, "mean_absolute_difference_in_changes_between_members_as_percent_of_their_mean_size": 36.6}, "LAK against r²SCAN": {"on_each_member's_sign": {"agree": 5, "disagree": 0}, "on_each_pair's_order": {"agree": 7, "disagree": 0, "too_close_to_tell": 3}, "mean_difference": 0.336, "mean_absolute_difference_as_percent_of_the_mean_size": 44.9, "mean_absolute_difference_in_changes_between_members_as_percent_of_their_mean_size": 12.2}, "HSE06 against r²SCAN": {"on_each_member's_sign": {"agree": 4, "disagree": 0}, "on_each_pair's_order": {"agree": 4, "disagree": 0, "too_close_to_tell": 2}, "mean_difference": 0.32, "mean_absolute_difference_as_percent_of_the_mean_size": 42.8, "mean_absolute_difference_in_changes_between_members_as_percent_of_their_mean_size": 35.1}}}, {"quantity": "the change in the gap between the host's band edges, at the undoped lattice, in eV", "methods_and_checks": ["Plane-wave PAW calculations in VASP 6.6.1 (our patched build) of ordered supercells with the undoped lattice, on r²SCAN's structures (with rVV10 in a layered host), with no spin–orbit coupling. Our own script unfolds their bands onto the host's. None of these functionals has the carriers' dynamical screening, which narrows a real doped crystal's gap, and only the hybrid has part of their exchange. The gap's narrowing by carriers missed our check: for Si in β-Ga₂O₃ and Zn in GaAs, HSE06 gave only about 12% of that inferred from measurements, and the meta-GGAs about 5%. For 11 isovalent dopants in tetrahedral hosts and In₂O₃, HSE06's change of gap, with the lattice free, always had the measured sign, and a median error of 0.02 eV, or 18% (15 to 34% in the meta-GGAs). It missed our check on the differences between one host's dopants. The array's shape matters. For 147 dopants in two shapes of cell, scaled to one concentration, r²SCAN's change of gap differed by a median of 0.012 eV (28% of it), and for one in ten by over 0.04 eV, or more than its own size. The edges are the host's own, at Γ and at 0.83 of the way from Γ to X, and each is the mean of any states that the dopant splits, at one k-point of the cell. Its own states, a split-off one or another valley may lie further into the gap."], "members": [{"member": "0.926% of the Ge sites (2.2×10²⁰ cm⁻³)", "r²SCAN": -0.006, "TASK": -0.007, "LAK": -0.007}, {"member": "1.56% of the Ge sites (3.7×10²⁰ cm⁻³)", "HSE06": -0.012, "r²SCAN": -0.012, "TASK": -0.015, "LAK": -0.013}, {"member": "3.12% of the Ge sites (7.3×10²⁰ cm⁻³)", "HSE06": -0.023, "r²SCAN": -0.023, "TASK": -0.028, "LAK": -0.025}, {"member": "3.7% of the Ge sites (8.7×10²⁰ cm⁻³)", "HSE06": -0.033, "r²SCAN": -0.033, "TASK": -0.038, "LAK": -0.035}, {"member": "6.25% of the Ge sites (1.5×10²¹ cm⁻³)", "HSE06": -0.041, "r²SCAN": -0.04, "TASK": -0.049, "LAK": -0.043}], "agreement": {"margin": 0.01, "all methods": {"on_each_member's_sign": {"agree": 4, "disagree": 0, "too_close_to_tell": 1}, "on_each_pair's_order": {"agree": 7, "disagree": 0, "too_close_to_tell": 3}}, "TASK against r²SCAN": {"on_each_member's_sign": {"agree": 4, "disagree": 0, "too_close_to_tell": 1}, "on_each_pair's_order": {"agree": 7, "disagree": 0, "too_close_to_tell": 3}, "mean_difference": -0.0046, "mean_absolute_difference_as_percent_of_the_mean_size": 20.2, "mean_absolute_difference_in_changes_between_members_as_percent_of_their_mean_size": 20.2}, "LAK against r²SCAN": {"on_each_member's_sign": {"agree": 4, "disagree": 0, "too_close_to_tell": 1}, "on_each_pair's_order": {"agree": 7, "disagree": 0, "too_close_to_tell": 3}, "mean_difference": -0.0018, "mean_absolute_difference_as_percent_of_the_mean_size": 7.9, "mean_absolute_difference_in_changes_between_members_as_percent_of_their_mean_size": 5.6}, "HSE06 against r²SCAN": {"on_each_member's_sign": {"agree": 4, "disagree": 0}, "on_each_pair's_order": {"agree": 4, "disagree": 0, "too_close_to_tell": 2}, "mean_difference": -0.00025, "mean_absolute_difference_as_percent_of_the_mean_size": 0.9, "mean_absolute_difference_in_changes_between_members_as_percent_of_their_mean_size": 3.2}}}, {"quantity": "the change in the gap once the lattice is free, in eV", "methods_and_checks": ["Plane-wave PAW calculations in VASP 6.6.1 (our patched build) of ordered supercells with the undoped lattice, on r²SCAN's structures (with rVV10 in a layered host), with no spin–orbit coupling. Our own script unfolds their bands onto the host's. None of these functionals has the carriers' dynamical screening, which narrows a real doped crystal's gap, and only the hybrid has part of their exchange. The gap's narrowing by carriers missed our check: for Si in β-Ga₂O₃ and Zn in GaAs, HSE06 gave only about 12% of that inferred from measurements, and the meta-GGAs about 5%. For 11 isovalent dopants in tetrahedral hosts and In₂O₃, HSE06's change of gap, with the lattice free, always had the measured sign, and a median error of 0.02 eV, or 18% (15 to 34% in the meta-GGAs). It missed our check on the differences between one host's dopants. The array's shape matters. For 147 dopants in two shapes of cell, scaled to one concentration, r²SCAN's change of gap differed by a median of 0.012 eV (28% of it), and for one in ten by over 0.04 eV, or more than its own size. The edges are the host's own, at Γ and at 0.83 of the way from Γ to X, and each is the mean of any states that the dopant splits, at one k-point of the cell. Its own states, a split-off one or another valley may lie further into the gap. To that is added the undoped host's change of gap, in r²SCAN, under the strain that would free the doped cell."], "members": [{"member": "0.926% of the Ge sites (2.2×10²⁰ cm⁻³)", "r²SCAN": -0.003, "TASK": -0.004, "LAK": -0.003}, {"member": "1.56% of the Ge sites (3.7×10²⁰ cm⁻³)", "HSE06": -0.006, "r²SCAN": -0.006, "TASK": -0.009, "LAK": -0.007}, {"member": "3.12% of the Ge sites (7.3×10²⁰ cm⁻³)", "HSE06": -0.011, "r²SCAN": -0.011, "TASK": -0.016, "LAK": -0.013}, {"member": "3.7% of the Ge sites (8.7×10²⁰ cm⁻³)", "HSE06": -0.019, "r²SCAN": -0.019, "TASK": -0.024, "LAK": -0.021}, {"member": "6.25% of the Ge sites (1.5×10²¹ cm⁻³)", "HSE06": -0.017, "r²SCAN": -0.016, "TASK": -0.025, "LAK": -0.019}], "agreement": {"margin": 0.01, "all methods": {"on_each_member's_sign": {"agree": 3, "disagree": 0, "too_close_to_tell": 2}, "on_each_pair's_order": {"agree": 3, "disagree": 0, "too_close_to_tell": 7}}, "TASK against r²SCAN": {"on_each_member's_sign": {"agree": 3, "disagree": 0, "too_close_to_tell": 2}, "on_each_pair's_order": {"agree": 3, "disagree": 0, "too_close_to_tell": 7}, "mean_difference": -0.0046, "mean_absolute_difference_as_percent_of_the_mean_size": 41.8, "mean_absolute_difference_in_changes_between_members_as_percent_of_their_mean_size": null}, "LAK against r²SCAN": {"on_each_member's_sign": {"agree": 3, "disagree": 0, "too_close_to_tell": 2}, "on_each_pair's_order": {"agree": 3, "disagree": 0, "too_close_to_tell": 7}, "mean_difference": -0.0016, "mean_absolute_difference_as_percent_of_the_mean_size": 14.5, "mean_absolute_difference_in_changes_between_members_as_percent_of_their_mean_size": null}, "HSE06 against r²SCAN": {"on_each_member's_sign": {"agree": 3, "disagree": 0, "too_close_to_tell": 1}, "on_each_pair's_order": {"agree": 1, "disagree": 0, "too_close_to_tell": 5}, "mean_difference": -0.00025, "mean_absolute_difference_as_percent_of_the_mean_size": 1.9, "mean_absolute_difference_in_changes_between_members_as_percent_of_their_mean_size": null}}}, {"quantity": "the lattice's mean linear strain over the dopants' density, in Å³", "methods_and_checks": ["r²SCAN in VASP 6.6.1 (our patched build): the stress of an ordered supercell, relaxed at the undoped lattice, over the host's stiffness. Against measured lattices, for 17 dopants in Si, Ge, diamond, GaAs, GaSb and two oxides, the median error in the strain over the dopants' density was 0.25 Å³, or 9%, with every sign right, which passed our check. In those oxides, Nb's in SrTiO₃ was 1% too large, and Sn's in In₂O₃ 37% too small. It has no layered host."], "members": [{"member": "0.926% of the Ge sites (2.2×10²⁰ cm⁻³)", "r²SCAN": 3.49}, {"member": "1.56% of the Ge sites (3.7×10²⁰ cm⁻³)", "r²SCAN": 3.54}, {"member": "3.12% of the Ge sites (7.3×10²⁰ cm⁻³)", "r²SCAN": 3.54}, {"member": "3.7% of the Ge sites (8.7×10²⁰ cm⁻³)", "r²SCAN": 3.6}, {"member": "6.25% of the Ge sites (1.5×10²¹ cm⁻³)", "r²SCAN": 3.54}]}]}